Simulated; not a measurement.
{"formula": "CsLaSnI6", "space_group": "P312", "property": "refractive index and optical absorption", "method": {"name": "r²SCAN+rVV10 by independent particles, moved to HSE06's gap, without excitons, local fields, phonons or spin–orbit coupling", "program": "dft", "known_error": "In our tests on 54 crystals with direct gaps over 1.2 eV, it missed the refractive index measured below the gap by 3% on average, while Abbe numbers were about a quarter too high, and absorption near the edge was often only half the measured."}, "notes": ["If p, d or f levels of I form a band edge, spin–orbit coupling mixes them, which can brighten a weak or forbidden transition, though not one that parity forbids. r²SCAN+rVV10 misplaces the f levels of La, so the transitions from or to them are unreliable.", "The onsets share the error of HSE06's gap. In our tests on 31 oxides and halides of Zn, Cd, Ga, In, Ge, Sn or Sb, HSE06's gap was nearly always narrower than the measured one, by 0.55 eV on average.", "Coordinates of k are in the reciprocal axes of the conventional cell.", "The remaining notes are on the crystal's structure and ground state.", "The gap of a halide in r²SCAN+rVV10 is typically 25 to 35% too narrow, by our tests.", "With spin–orbit coupling a gap in r²SCAN+rVV10 is usually too narrow, so it needn't be nearer the real one than the gap without."], "caution": "Some of these results are doubtful; see the notes after them.", "structure": {"cell": {"a": 8.246, "c": 7.785}, "sites": [["Cs", "1a", 0, 0, 0], ["La", "1d", "1/3", "2/3", 0.5], ["Sn", "1f", "2/3", "1/3", 0.5], ["I", "6l", -0.0007, 0.3846, 0.2604]], "relaxed_in": "r²SCAN+rVV10", "starting_structure": "a calculated one from the Alexandria database"}, "values": {"refractive_index_at_long_wavelengths": 2.04, "electronic_permittivity": 4.15, "refractive_index_at_589_nm": 2.15, "refractive_index_at_589_nm_by_polarisation": {"across c": 2.17, "along c": 2.11}, "birefringence_at_long_wavelengths": 0.038, "birefringence_at_589_nm": 0.064, "abbe_number": 11, "onset_of_direct_absorption_at_1_per_μm_eV": 3.44, "onset_above_band_gap_eV": 0.01, "onset_of_direct_absorption_at_10_per_μm_eV": 3.58, "direct_absorption_at_589_nm_per_μm": 0, "efficiency_of_an_ideal_solar_cell_0.5_μm_thick_by_direct_absorption_percent": 1.5}, "ground_state": {"method": "r²SCAN+rVV10", "program": "dft", "energy_above_hull_meV_per_atom": 66, "magnetic_order": "none"}, "notes_on_the_results": {"notes": ["Every transition is moved up by 0.56 eV, which makes the least direct gap 3.44 eV, as in HSE06. That is also its band gap, to within 0.02 eV.", "The transition across r²SCAN+rVV10's least direct gap, at a point near k = (0.67, −0.33, 0.3), is weak: its Kane energy 2|p|²/m is 0.77 eV, as a mean over polarisations (1.2 across c and 0.00 along c). The first transition at that point whose mean Kane energy is 1 eV or more lies 0.31 eV higher.", "The polarisations' onsets lie close together: their spread, from where one reaches 1 per μm to where all do, is 0.08 eV.", "Up to 10 eV, the mean ε₂, smoothed by 0.1 eV, has peaks of 5.0 at 4.0 eV, 6.5 at 5.5 eV, 5.3 at 6.7 eV and 3.3 at 9.3 eV.", "Spin–orbit coupling, which is left out, narrows the least direct gap by 0.24 eV, and may move the onsets by as much."]}, "run_times": {"this_property": ["HSE06 single point with band energies (9 atoms, 3×3×3 k-mesh, bands at 5 k-points): 25 s on 16 vCPUs (AMD EPYC).", "r²SCAN+rVV10 single point with independent-particle optics (9 atoms, 4×4×4 k-mesh, 155 bands, k·p interpolation between the k-points): 2.6 min on 4 vCPUs (Intel Xeon).", "r²SCAN+rVV10 single point with independent-particle optics (9 atoms, 4×4×4 k-mesh, 1 k-point for the optics, 40 empty bands): 95 s on 4 vCPUs (Intel Xeon).", "Together these used 23 vCPU-minutes."]}}